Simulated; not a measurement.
{"formula": "CoSn8", "space_group": "P-62m", "property": "orbital make-up of the electronic states", "method": {"name": "r²SCAN, with Löwdin's projections of the states", "program": "our DFT code", "known_error": "In our tests on 61 crystals, our DFT code and VASP agreed within 0.05 eV on a centre and 1 point on a share nine times in ten, but another choice of orbitals often changes a share by 10 to 60% of itself, and typically moves a centre by 0.1 eV, or by 0.3 for an early metal's d and 0.7 for a metal's p."}, "notes": ["Our DFT code projects the states on free atoms' orbitals, made orthogonal by Löwdin's method, and our own script averages over energy, so counts and shares are approximate.", "A shell's centre is the mean energy of the middle 80% of its filled states, over all its element's atoms, and its marks are the means around their 10% and 90% points. Its count includes its share of the bonds, so a formally empty shell has one too.", "Energies are from the Fermi level, and states are counted down to −12 eV, or −17 for Sn 5s and Sn 5p. A shell may have gaps between its marks, so its centre is a mean and needn't be a level. Weight in a distant band can pull a mark far out, and the centre too.", "Densities of states are of both spins, and are converged to about 5%, except beside narrow peaks and in dips. Those at the Fermi level are averaged over about 0.1 eV, so beside a steep edge they take in its tail.", "The rest of the states lies in shells that aren't named, such as most elements' outer s, or in no orbital, as between the atoms. Most metals' empty p shells aren't projected on, so their neighbours' counts and shares take in part of that weight.", "These states are calculated without spin–orbit coupling, which would split Sn 5p.", "The remaining notes are on the crystal's structure and ground state.", "r²SCAN puts the magnetic metals Cr, Fe and Co too low in energy beside many of their compounds, so one that has been made can seem unstable, most of all where that element is among its competing phases. r²SCAN puts grey tin, the reference for Sn, about 0.1 eV per atom too far below white tin, the metal (against the real difference in Mehl et al., arXiv:2010.07168). So a metal's formation energy can be about 0.1 eV too high for each Sn atom, as our fit to measured intermetallics also finds, with a wide scatter. That changes its energy above the hull only where elemental Sn is a competing phase."], "values": {"filled_shells": {"Co 3d": {"electrons_per_atom": 8.1, "centre_eV": -1.49, "lower_mark_eV": -3.0, "upper_mark_eV": -0.6}, "Sn 5s": {"electrons_per_atom": 1.6, "centre_eV": -6.67, "lower_mark_eV": -10.1, "upper_mark_eV": -1.8}, "Sn 5p": {"electrons_per_atom": 2.4, "centre_eV": -3.39, "lower_mark_eV": -8.5, "upper_mark_eV": -0.7}}, "states_at_the_fermi_level_per_eV_per_atom": 0.53, "mean_states_per_eV_per_atom_in_ranges_from_the_fermi_level": {"−1.5 to 0 eV": 0.73, "−0.3 to 0 eV": 0.59, "0 to 0.3 eV": 0.47, "0 to 1.5 eV": 0.48}, "shares_at_the_fermi_level_percent": {"Sn 5p": 59, "Co 3d": 20, "Sn 5s": 17, "the rest": 3}, "states_at_the_fermi_level_per_eV_per_atom_of_its_element": {"Co 3d": 0.97, "Sn 5s": 0.1, "Sn 5p": 0.35}}, "structure": {"cell": {"a": 8.065, "c": 4.028}, "sites": [["Co", "1a", 0, 0, 0], ["Sn", "2d", "1/3", "2/3", 0.5], ["Sn", "3f", 0.3458, 0, 0], ["Sn", "3g", 0.7719, 0, 0.5]], "relaxed_in": "r²SCAN", "starting_structure": "a calculated one from the Alexandria database"}, "ground_state": {"method": "r²SCAN", "program": "our DFT code", "energy_above_hull_meV_per_atom": 177, "magnetic_order": "none"}, "notes_on_the_results": {"notes": ["Within 1.5 eV of the Fermi level the density of states, per eV and atom and averaged over about 0.1 eV, is highest (1.03) at −1.20 eV. It stays above half of that from −2.88 to +0.08 eV. Within 1.5 eV of the Fermi level it is lowest (0.38) at +0.45 eV."]}, "run_times": {"this_property": ["Our DFT code, r²SCAN single point with density of states (9 atoms, 225 k-points, 1,600-point k-mesh for the density of states): 21 s on 16 vCPUs (AMD EPYC)."]}}